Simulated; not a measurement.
{"formula": "Sr2MgPd3Al4", "space_group": "P-4m2", "property": "Bader charges", "method": {"name": "r²SCAN, with Bader's analysis of the density", "program": "our DFT code", "known_error": "In our tests on over 100 crystals, our DFT code's and VASP's mean charges of an element differed by 0.01 e in the median, and by about 0.3 e at most, in perchlorates, where our DFT code's match a calculation with all the electrons."}, "notes": ["Sites are numbered by element in the order of the structure's list, and are given only where an element's atoms differ by 0.05 e or more.", "A Bader charge is not an oxidation state: in a salt it's usually smaller, and in an alloy it also counts how the atoms share the space.", "Our own script averages the atoms' charges, and gives any maximum of the density on a bond between two like atoms of a non-metal or metalloid to those atoms.", "Electrons between the atoms, as in an electride, count as an atom's unless the density has a maximum there."], "values": {"mean_charges_e": {"Sr": 1.35, "Mg": 1.41, "Pd": -2.31, "Al": 0.7}, "charges_of_unlike_sites_e": {"Pd1": -1.92, "Pd2": -2.5, "Al1": 1.39, "Al2": 1.42, "Al3": 0.0}, "mean_basin_volumes_Å3": {"Sr": 18.8, "Mg": 7.6, "Pd": 32.9, "Al": 16.5}}, "structure": {"cell": {"a": 4.321, "c": 11.241}, "sites": [["Sr", "2g", 0, 0.5, 0.2595], ["Mg", "1a", 0, 0, 0], ["Pd", "1b", 0.5, 0.5, 0], ["Pd", "2g", 0, 0.5, 0.6222], ["Al", "1c", 0.5, 0.5, 0.5], ["Al", "1d", 0, 0, 0.5], ["Al", "2g", 0, 0.5, 0.8545]], "relaxed_in": "r²SCAN", "starting_structure": "a calculated one from the Alexandria database"}, "ground_state": {"method": "r²SCAN", "program": "our DFT code", "energy_above_hull_meV_per_atom": 108, "magnetic_order": "none"}, "run_times": {"this_property": ["Our DFT code, r²SCAN single point with Bader charges (10 atoms, 384 k-points): 26 s on 4 vCPUs (AMD EPYC)."]}}